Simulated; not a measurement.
{"what": "Modifying a surface, as before an etch: added F, on bare HfN(100)", "coverage": "24 F atoms in the cell, which is 29.4 per nm², or 3 for each (1×1) cell of the unreconstructed face", "series": "The coverage changes, through 1, 2, 4, 6, 8, 12, 16 and 24 in the cell.", "method": "Plane-wave PAW DFT in our DFT code, with a smooth cutoff centred on 570 eV, a shifted 4×4 mesh, a dipole correction, and Gaussian smearing of 0.2 eV, extrapolated to zero. Slabs and gases were relaxed in r²SCAN+rVV10. RPBE and rev-vdW-DF2 are single points on the r²SCAN+rVV10 structures and lattice, and of those only rev-vdW-DF2 has dispersion. The cell keeps the untreated lattice, so a modified layer can be strained. Energies have no zero-point, thermal or spin–orbit terms, and none is a barrier. Each slab's energy had a search for lower electronic states, spin-polarised ones included. Each gas is the lowest of a few shapes, in each functional's own lowest spin, which needn't be the measured ground state.", "starting_surface": "Hf₃₂N₃₂, over 81.5 Å². The slab was cut from the bulk crystal, with 4 atomic layers. The lowest 2 are held at the bulk's places.", "search": "Basin hopping with short anneals, on the learned potentials PET-MAD-XS and PET-MAD-S (1.6), which have no spin, tried 15,901 structures, with the added atoms on the surface, in its bonds and beneath it. From the lowest, 200 more were tried on another learned potential. The lowest structures on like materials, at a lower coverage (repeated at other sites) and with other added elements were also tried here, first on a learned potential. The surface's own atoms could move, but none was added or lost. A structure didn't count if a molecule had come off, if two like added atoms had bonded, if one lay among the held atoms, or if it stood over 6 Å above the starting top. DFT calculated 20 of them and relaxed 2, with PET-MAD-S choosing the optimiser's steps. DFT ranked them without spin, apart from the few that had a search for lower states, and then tried 19 of the others again with spin. The lowest in this cell needn't be the real surface's form, nor one that it can reach.", "known_errors": "This surface's values haven't been checked against measurements. On elemental metals, r²SCAN+rVV10 overbound 14 measured adatoms by a mean 12% of their bonds (0.41 eV), and RPBE erred by 5%. Against nine measured enthalpies of reactions among main-group gases, the bare electronic energies were off by a mean 2% (0.16 eV) in r²SCAN+rVV10, 8% in RPBE, 5% in rev-vdW-DF2 and 2% in HSE06. Against four of tungsten's fluorides, which also lack spin–orbit coupling, r²SCAN+rVV10 overbound by a mean 7% (0.9 eV). Removal energies haven't been checked against measurements, and aren't etch rates. They can jump by several eV between coverages, with how well the hole heals. Of about 1,600 whose remaining atoms another calculation also reached, a fifth were over 10% lower with the rest in its lowest known form. RPBE's removal energies can be far below the others'. In one test each on Si, TiN and HfO₂, relaxing the slabs in RPBE at its own volume raised them by 1, 5 and 19% (up to 0.65 eV), which closed under a fifth of that difference. A second search, twice as hard and from another seed, ended over 0.05 eV a cell above or below the first in 3 of 78 plain overlayers, and in 33 of 76 rebuilt layers. Those 33 differed by a median 3% of the mean reaction energy (0.04 eV), and four by over 10%. On the same structures and one k-point, VASP differed from our DFT code by a mean 0.7% in both 173 reaction energies (0.01 eV) and 100 removal energies (0.03 eV). Lower structures can still have been missed. A rebuilt layer's shift of levels depends on the structure that its search ended in, which all the methods share. In 76 such layers a second search moved it by a mean 22% (0.24 eV) in r²SCAN+rVV10, and by up to 2 eV, with a change of sign. It moved 78 plain overlayers' shifts by a mean 4%, and seven of those by 0.05 to 0.5 eV.", "doubts": ["Some of these results are doubtful; see the notes after them."], "lowest_structure_in_r²SCAN+rVV10": "Back bonds broken in the cell: 34. Added atoms that lie beneath a neighbour: 10. Atoms other than H, N, O, S and halogens that lie over 1.2 Å from the starting places that they best match: 10 Hf (up to 5.9 Å; 6 lifted by over 1.5 Å, and at most 5.7). With so many moved, another matching of the atoms could give far fewer broken and new bonds. New bonds among the surface's own atoms: 2 Hf–N.", "reaction_energies_eV (negative is downhill)": [{"reaction": "1/2 F₂(g) → F(surface)", "mean_from_the_starting_surface": {"r²SCAN+rVV10": -4.55, "RPBE": -3.82, "rev-vdW-DF2": -4.13}, "methods_on_its_sign": "they agree", "mean_from_16_to_24_in_the_cell": {"r²SCAN+rVV10": -3.94, "RPBE": -2.64, "rev-vdW-DF2": -3.41}}, {"reaction": "F(g) → F(surface)", "mean_from_the_starting_surface": {"r²SCAN+rVV10": -5.41, "RPBE": -4.8, "rev-vdW-DF2": -5.31}, "methods_on_its_sign": "they agree"}, {"reaction": "HF(g) → F(surface) + 1/2 H₂(g)", "mean_from_the_starting_surface": {"r²SCAN+rVV10": -1.74, "RPBE": -1.12, "rev-vdW-DF2": -1.42}, "methods_on_its_sign": "they agree"}], "taking_off_an_atom": {"about": "The energy to take one atom of the surface into the gas, alone or with ligands from within 5 Å. PET-MAD-S ranked up to 12 unlike atoms that have enough within that reach, mostly with only their own and the nearest others, and DFT relaxed what the easiest of those left behind. That had no further search, so each value is an upper bound on its reaction's energy in this cell. A lone atom was taken from a modified site. Bonds and moves are net changes, since a like atom can drop into the hole. Only these products were tried.", "from_this_surface": [{"leaves_as": "HfF(g)", "its_unpaired_electrons_in_r²SCAN+rVV10": 1, "energy_eV": {"r²SCAN+rVV10": 12.44, "RPBE": 9.15, "rev-vdW-DF2": 11.11}, "methods_on_the_sign": "they agree", "bonds_cut": {"Hf–F": 4, "Hf–N": 3}, "net_bonds_gained_by_the_rest": {"Hf–N": 2, "Hf–F": -1, "N–N": 1}, "its_ligands": "It had 1 of its 1 ligand already.", "atoms_tried": 4, "largest_move_of_the_rest_Å": 1.2, "doubts": ["Some of these results are doubtful; see the notes after them."], "notes_on_the_results": {"doubts": ["In r²SCAN+rVV10 the program warned of: density in vacuum."]}}, {"leaves_as": "HfF₄(g)", "its_unpaired_electrons_in_r²SCAN+rVV10": 0, "energy_eV": {"r²SCAN+rVV10": 3.57, "RPBE": -0.19, "rev-vdW-DF2": 2.36}, "methods_on_the_sign": "they disagree, though the two with dispersion agree", "bonds_cut": {"Hf–N": 1, "Hf–F": 6}, "net_bonds_gained_by_the_rest": {"Hf–N": 1, "Hf–F": -1}, "its_ligands": "It had 4 of its 4 ligands, but by the net change it left 1 of those behind, and took 1 from other atoms.", "atoms_tried": 4, "largest_move_of_the_rest_Å": 1.23}, {"leaves_as": "NF₃(g)", "its_unpaired_electrons_in_r²SCAN+rVV10": 0, "energy_eV": {"r²SCAN+rVV10": 14.15, "RPBE": 10.39, "rev-vdW-DF2": 12.57}, "methods_on_the_sign": "they agree", "bonds_cut": {"Hf–N": 4, "Hf–F": 6}, "net_bonds_gained_by_the_rest": {"Hf–N": 3, "Hf–F": 2}, "its_ligands": "It had none of its 3 ligands, and took 3 from other atoms.", "atoms_tried": 2, "largest_move_of_the_rest_Å": 1.43, "doubts": ["Some of these results are doubtful; see the notes after them."], "notes_on_the_results": {"doubts": ["In r²SCAN+rVV10 the program warned of: density in vacuum.", "In RPBE the program warned of: density in vacuum.", "In rev-vdW-DF2 the program warned of: density in vacuum."]}}], "from_the_starting_surface": [{"leaves_as": "Hf(g)", "its_unpaired_electrons_in_r²SCAN+rVV10": 2, "energy_eV": {"r²SCAN+rVV10": 8.68, "RPBE": 7.59, "rev-vdW-DF2": 8.72}, "methods_on_the_sign": "they agree", "bonds_cut": {"Hf–N": 5}, "atoms_tried": 1, "largest_move_of_the_rest_Å": 0.16}]}, "the_modified_layer": {"about": "All in r²SCAN+rVV10, as means over each group. For the surface's own atoms, two numbers are the values before and after the modification. Bonds are judged by distance. A back bond joins two of the starting surface's atoms, other than H and terminal groups, and counts as broken once it's 25% longer or another atom has gone into it. ICOHP (more negative for a stronger covalent bond, and not a bond energy) and the bond order ICOBI come from our DFT code's own, still provisional projection, and compare only between bonds of the same elements. Bader's charges are left out where their basins are in doubt. Löwdin's depend on the projection, and show only trends.", "added_atoms": [{"atoms": "10 F, bonded to 2 Hf", "height_over_those_Å": 1.01, "Bader_charge_e": -0.75, "Löwdin_charge_e": -0.43, "F–Hf": {"length_Å": 2.103, "range_Å": [2.05, 2.16], "ICOHP_eV": -4.08, "ICOBI": 0.41}}, {"atoms": "6 F, bonded to 2 Hf, with at least one of those over 0.6 Å above it", "height_over_those_Å": -0.67, "Bader_charge_e": -0.77, "Löwdin_charge_e": -0.42, "F–Hf": {"length_Å": 2.1, "range_Å": [2.02, 2.19], "ICOHP_eV": -4.09, "ICOBI": 0.4}}, {"atoms": "4 F, bonded to 3 Hf, with at least one of those over 0.6 Å above it", "height_over_those_Å": -0.16, "Bader_charge_e": -0.81, "Löwdin_charge_e": -0.45, "F–Hf": {"length_Å": 2.24, "range_Å": [2.17, 2.34], "ICOHP_eV": -2.77, "ICOBI": 0.26}}, {"atoms": "2 F, bonded to 3 Hf", "height_over_those_Å": 0.82, "Bader_charge_e": -0.77, "Löwdin_charge_e": -0.43, "F–Hf": {"length_Å": 2.226, "range_Å": [2.19, 2.3], "ICOHP_eV": -2.92, "ICOBI": 0.28}}, {"atoms": "2 F, bonded to 1 Hf", "height_over_those_Å": 1.57, "Bader_charge_e": -0.68, "Löwdin_charge_e": -0.4, "F–Hf": {"length_Å": 1.877, "ICOHP_eV": -7.76, "ICOBI": 0.92}}], "lowest_and_highest_added_atom_over_the_starting_top_Å": [-1.38, 4.98], "mean_distance_to_the_nearest_like_added_atom_Å": {"F": 2.44}, "the_surface's_atoms": [{"atoms": "4 Hf, bonded to 3 F of the added atoms", "rise_Å": 0.57, "Bader_charge_e": [1.99, 2.61], "change_of_Löwdin_charge_e": 0.63, "back_bonds_an_atom": {"before": 5.5, "kept": 4.0, "broken": 1.5}, "kept_back_bonds": {"to": "N", "length_Å": [2.254, 2.242], "ICOHP_eV": [-3.83, -4.32], "ICOBI": [0.527, 0.594]}}, {"atoms": "2 Hf, bonded to 4 F of the added atoms", "rise_Å": 1.12, "Bader_charge_e": [2.04, 2.61], "change_of_Löwdin_charge_e": 0.51, "back_bonds_an_atom": {"before": 5.0, "kept": 3.0, "broken": 2.0}, "kept_back_bonds": {"to": "N", "length_Å": [2.263, 2.099], "ICOHP_eV": [-3.99, -5.59], "ICOBI": [0.564, 0.745]}}, {"atoms": "2 lifted Hf, bonded to 4 F of the added atoms", "rise_Å": 1.65, "Bader_charge_e": [2.04, 2.61], "change_of_Löwdin_charge_e": 0.55, "back_bonds_an_atom": {"before": 5.0, "kept": 2.0, "broken": 3.0, "new": {"N": 1.0}}, "kept_back_bonds": {"to": "N", "length_Å": [2.262, 2.225], "ICOHP_eV": [-4.0, -4.2], "ICOBI": [0.564, 0.569]}}, {"atoms": "2 lifted Hf, bonded to 5 F of the added atoms", "rise_Å": 5.74, "Bader_charge_e": [1.95, 2.77], "change_of_Löwdin_charge_e": 0.97, "back_bonds_an_atom": {"before": 6.0, "kept": 1.0, "broken": 5.0}, "kept_back_bonds": {"to": "N", "length_Å": [2.326, 2.033], "ICOHP_eV": [-3.13, -6.55], "ICOBI": [0.422, 0.924]}}, {"atoms": "2 lifted Hf, bonded to 7 F of the added atoms", "rise_Å": 2.26, "Bader_charge_e": [2.04, 2.83], "change_of_Löwdin_charge_e": 0.82, "back_bonds_an_atom": {"before": 5.0, "kept": 1.0, "broken": 4.0}, "kept_back_bonds": {"to": "N", "length_Å": [2.264, 2.085], "ICOHP_eV": [-3.98, -5.53], "ICOBI": [0.563, 0.764]}}], "broken_back_bonds_in_the_cell": 34}, "levels_eV": {"work_function_before_and_after": {"r²SCAN+rVV10": [2.45, 6.98], "RPBE": [2.22, 6.62], "rev-vdW-DF2": [2.84, 6.97]}, "its_change": {"r²SCAN+rVV10": 4.53, "RPBE": 4.41, "rev-vdW-DF2": 4.14}}, "other_structures": {"others_that_r²SCAN+rVV10_relaxed_to_within_0.01_to_0.2_eV_a_cell": 0}, "structure": {"about": "Relaxed in r²SCAN+rVV10, in Cartesian Å, and without its 32 deepest atoms.", "cell": [[9.03, 0.0, 0.0], [0.0, 9.03, 0.0], [0.0, 0.0, 26.0]], "added": ["F 5.01 4.80 13.83", "F 0.50 0.29 13.83", "F 3.04 0.24 12.68", "F 7.56 4.75 12.68", "F 8.98 6.83 12.48", "F 4.47 2.31 12.48", "F 2.37 6.84 12.19", "F 6.89 2.32 12.19", "F 6.60 6.65 11.54", "F 2.09 2.14 11.54", "F 1.39 4.82 11.18", "F 5.90 0.31 11.18", "F 4.33 7.59 11.11", "F 8.85 3.08 11.11", "F 2.30 8.86 10.45", "F 6.82 4.35 10.45", "F 5.60 2.34 9.99", "F 1.09 6.85 9.99", "F 8.97 4.54 9.14", "F 4.45 0.02 9.14", "F 6.54 4.18 8.01", "F 2.02 8.69 8.01", "F 0.44 6.82 7.47", "F 4.95 2.31 7.47"], "others": ["Hf 1.12 8.50 12.25", "Hf 5.63 3.99 12.25", "Hf 8.39 5.59 10.94", "Hf 3.87 1.08 10.94", "N 4.26 4.54 10.86", "N 8.77 0.03 10.86", "Hf 7.64 1.55 10.33", "Hf 3.13 6.06 10.33", "Hf 1.50 3.12 9.80", "Hf 6.01 7.64 9.80", "N 3.21 2.16 9.29", "N 7.73 6.68 9.29", "Hf 4.57 3.95 8.83", "Hf 0.05 8.46 8.83", "N 4.68 6.37 8.78", "N 0.17 1.86 8.78", "N 2.54 4.66 8.70", "N 7.06 0.15 8.70", "Hf 3.32 1.12 7.50", "Hf 7.84 5.63 7.50", "Hf 0.00 2.19 6.77", "Hf 4.52 6.70 6.77", "Hf 6.74 0.13 6.71", "Hf 2.22 4.65 6.71", "N 2.16 2.37 6.32", "N 6.68 6.88 6.32", "N 0.08 4.37 6.31", "N 4.60 8.88 6.31", "N 8.85 0.12 6.30", "N 4.33 4.63 6.30", "N 2.52 6.62 6.18", "N 7.03 2.11 6.18"]}, "notes_on_the_results": {"doubts": ["In r²SCAN+rVV10 the work function of the slab's held back has moved by -0.88 eV (29%), so the slab is thin for this layer."]}, "run_times": ["r²SCAN+rVV10 relaxation of the starting surface in our DFT code, with other functionals' single points (64 atoms): 7,246 s on 16 vCPUs (Intel Xeon).", "r²SCAN+rVV10 relaxations of a gas in our DFT code, with other functionals' single points, 8 runs (1 to 5 atoms): 29 to 2,175 s each on 8 vCPUs (AMD EPYC, AMD EPYC 9755, Intel Xeon).", "relaxations with the treatment undone, on the learned potential PET-MAD-S (1.6): 21 s on 32 vCPUs (AMD EPYC 9755).", "r²SCAN+rVV10 relaxations of the surfaces that products leave behind, in our DFT code, with other functionals' single points, 3 runs (63 to 86 atoms): 1,274 to 5,497 s each on 32 vCPUs (AMD EPYC, AMD EPYC 9755, Intel Xeon 6975P-C).", "basin hopping on the learned potentials PET-MAD-XS and PET-MAD-S (1.6), 2 runs (88 atoms): 1,641 to 1,786 s each on 16 vCPUs (AMD EPYC).", "random changes to structures, with no calculation: 9 s on 4 vCPUs (Intel Xeon).", "relaxations with a learned potential, and not DFT, 5 runs (88 atoms): 1 to 27 s each on one shared H100.", "r²SCAN+rVV10 relaxations of a coverage's candidates in our DFT code, with other functionals' single points, 2 runs (88 atoms): 2,562 to 4,217 s each on 32 vCPUs (AMD EPYC)."]}